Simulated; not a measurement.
{"formula": "Na2BaSi2O6", "space_group": "P2_1", "property": "second-order optical susceptibility", "method": {"name": "r²SCAN perturbation theory to third order, for the electrons at low frequency with the ions held", "program": "The DFT code, with our own scripts for the figures over directions", "known_error": "In our tests on 17 crystals with gaps over 1.5 eV in r²SCAN, a main entry was typically 15% from the one measured with infrared light and at worst 3 times it, in NaNO₂, and small entries were far rougher."}, "notes": ["The response has local fields but no excitons, and keeps r²SCAN's own gap, which is about 5.0 eV on its k-mesh, though a mesh can miss the band edges.", "d is half of χ⁽²⁾, in Voigt's notation with x along a, y along b and z normal to both. Symmetry, and Kleinman's at low frequency, gives the entries that aren't listed, and all change sign in the inverted crystal.", "A powder's d is Kurtz and Perry's root mean square over orientations, which ignores phase matching. The largest d is a size, without its sign.", "Miller's ratio is the powder's d over the cube of the mean linear susceptibility.", "The remaining notes are on the crystal's structure and ground state.", "The gap in r²SCAN is typically 20 to 30% too narrow, by our tests."], "structure": {"cell": {"a": 5.708, "b": 4.77, "c": 11.366, "beta": 91.47}, "sites": [["Na", "2a", 0.1818, -0.0022, 0.4851], ["Na", "2a", 0.3006, 0.5, 0.3211], ["Ba", "2a", 0.2518, 1.0121, 0.0971], ["Si", "2a", 0.2206, 0.9488, 0.8042], ["Si", "2a", 0.3218, 0.4567, 0.652], ["O", "2a", 0.0128, 0.5282, 0.1276], ["O", "2a", 0.1739, 0.6247, 0.7549], ["O", "2a", 0.2248, 0.5182, 0.5214], ["O", "2a", 0.2532, 0.1224, 0.679], ["O", "2a", 0.4024, 0.002, 0.3221], ["O", "2a", 0.4572, 0.9756, 0.8826]], "relaxed_in": "r²SCAN", "starting_structure": "a measured one from the Crystallography Open Database"}, "values": {"powder_d_pm_per_V": 0.18, "largest_d_with_pump_and_harmonic_polarised_alike_pm_per_V": 0.35, "light_polarised_for_that_d": "along b", "d_pm_per_V": {"d22": -0.35, "d16": 0.22, "d14": 0.03, "d23": -0.01}, "refractive_indices_for_light_polarised": {"at θ = 77° from z and φ = 180° from x": 1.605, "along b": 1.617, "at θ = 13° from z and φ = 0° from x": 1.626}, "miller_ratio_pm_per_V": 0.044}, "ground_state": {"method": "r²SCAN", "program": "dft", "energy_above_hull_meV_per_atom": 8, "magnetic_order": "none"}, "run_times": {"this_property": ["r²SCAN DFPT Raman tensors and χ⁽²⁾ with their ground state (22 atoms, 24 k-points, 40-point k-mesh for the density and further k-points of its own for the field's response): 98 s on 16 vCPUs (AMD EPYC)."]}}